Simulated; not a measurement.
{"formula": "CaRhBN", "space_group": "P4/nmm", "property": "plasma frequency and Fermi velocity", "method": {"name": "r²SCAN", "program": "The DFT code and BoltzTraP2 26.3.1", "known_error": "In our tests on 28 metals, its plasma frequencies missed the measured ones by 13% in the median and were mostly too high, most of all in the magnets Fe and FeSn, at 1.7 and 2.6 times the measured."}, "notes": ["BoltzTraP2 interpolated the bands from 1183 irreducible k-points. The sums over the Fermi surface are at 300 K, without spin–orbit coupling. The plasma frequency is Drude's, unscreened. All electrons are taken to have one mean free path λ, which isn't calculated. Correlations that make electrons heavier are left out."], "structure": {"origin_choice": 2, "cell": {"a": 3.663, "c": 7.731}, "sites": [["Ca", "2c", 0.25, 0.25, 0.3442], ["Rh", "2a", 0.75, 0.25, 0], ["B", "2c", 0.25, 0.25, 0.832], ["N", "2c", 0.25, 0.25, 0.654]], "relaxed_in": "r²SCAN", "starting_structure": "a calculated one from the Alexandria database"}, "values": {"plasma_frequency_eV": 4.81, "rms_fermi_velocity_1e5_m_per_s": 7.1, "resistivity_times_mean_free_path_1e-16_ohm_m2": 16.0, "lowest_plasma_frequency_eV": 0.52, "highest_plasma_frequency_eV": 5.88, "resistivity_times_mean_free_path_along_best_axis_1e-16_ohm_m2": 10.7, "resistivity_times_mean_free_path_along_worst_axis_1e-16_ohm_m2": null}, "ground_state": {"method": "r²SCAN", "program": "dft", "energy_above_hull_meV_per_atom": 14, "magnetic_order": "none"}, "notes_on_the_results": {"notes": ["The plasma frequency is 5.88 eV in the ab plane and 0.52 along c, with a root mean square of 4.81. On their own k-mesh, these sums have 0.23 states per eV and atom at the Fermi level.", "The resistivity times λ is 10.7 × 10⁻¹⁶ Ω m² in the ab plane and 1300 along c, with a harmonic mean of 16.0. A product of over 999 isn't given as a value, since it is only rough, and the k-mesh's noise can make it far too low."]}, "run_times": {"this_property": ["r²SCAN single point with band energies, 2 runs (8 atoms, 432 k-points): 12 s (bands at 75 k-points) and 17 s (bands at 192 k-points) on 4 vCPUs (AMD EPYC).", "r²SCAN single point with band energies, 5 runs (8 atoms, 432 k-points): from 8 s (bands at 320 k-points) to 11 s (bands at 1,183 k-points) on 16 vCPUs (AMD EPYC), summing to 46 s.", "BoltzTraP2, band interpolation and Boltzmann transport, 4 runs (8 atoms, 5 bands): from 5 s (192 irreducible k-points) to 13 s (1,183 irreducible k-points) on 4 vCPUs (AMD EPYC), summing to 32 s.", "Together these used 16 vCPU-minutes."]}}